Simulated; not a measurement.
{"formula": "YSbO4", "space_group": "C2/c", "property": "Mössbauer parameters", "of": {"nucleus": "121Sb"}, "method": {"name": "r²SCAN", "program": "dft", "known_error": "In our tests its isomer shifts missed 16 measured ones by 0.5 mm/s on average, and its quadrupole couplings missed 83 measured ones of various elements, three of them Sb's, by 10% in the median."}, "notes": ["The parameters are for atoms at rest. Velocities are for the γ ray of 37.13 keV. The coupling is eQVzz, for the ground level's tabulated quadrupole moment Q of −543 mb (Stone, IAEA, INDC(NDS)-0833, 2021).", "The isomer shift is against InSb, from the density at the nucleus by a straight line that is fitted to the measured shifts of 16 sites. In our tests that line put InSb itself at +0.47 mm/s, and not at zero. How well it ranks similar crystals hasn't been tested.", "Spin–orbit coupling is left out, which can move the gradients at and beside Sb. In our tests it moved some heavy elements' by next to nothing, and Bi's in Bi₂Se₃ by over half.", "The remaining notes are on the crystal's structure and ground state.", "The gap in r²SCAN is typically 20 to 30% too narrow, by our tests."], "caution": "The crystal's structure or ground state is in some doubt; see the notes after the results.", "values": {"sites": {"Sb": {"isomer_shift_mm_per_s": 7.46, "quadrupole_coupling_mm_per_s": 3.9, "Vzz_1e21_V_per_m2": -8.9, "asymmetry": 0.6, "Vzz_axis": "at 47° to its shortest bond (to O)"}}}, "structure": {"cell": {"a": 6.941, "b": 10.93, "c": 5.039, "beta": 128.88}, "sites": [["Y", "4e", 0, 0.1414, 0.25], ["Sb", "4e", 0, 0.593, 0.25], ["O", "8f", 0.1591, 0.2901, 0.6628], ["O", "8f", 0.2316, 0.4682, 0.2291]], "relaxed_in": "r²SCAN", "starting_structure": "a calculated one from the Open Quantum Materials Database"}, "ground_state": {"method": "r²SCAN", "program": "dft", "energy_above_hull_meV_per_atom": 41, "magnetic_order": "none"}, "notes_on_the_results": {"notes": ["By Löwdin's projections, Sb's valence shell holds 1.01 s and 1.76 p electrons, of which the p orbital along the axis of Vzz holds 0.60 electrons, and the two across it 0.58 each on average. These counts move charge from anions to cations, so they compare only between sites with like neighbours, and to about 0.03 electron. In our tests an imbalance of under 0.2 electron followed the gradient poorly. In a few test crystals an s electron was worth about −19 mm/s of shift, and a p electron +1.", "The remaining notes are on the crystal's structure and ground state.", "The crystal lies 41 meV per atom above another structure of this formula, one from the Materials Project in space group P-1."]}, "run_times": {"this_property": ["r²SCAN single point with electric field gradients (12 atoms, 288 k-points): 13 s on 4 vCPUs (AMD EPYC).", "r²SCAN single point (12 atoms, 288 k-points): 17 s on 4 vCPUs (AMD EPYC).", "Together these used 2.0 vCPU-minutes."]}}